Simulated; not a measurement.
{"layers_of": "CH3C", "formula": "C2H3", "series": "Only the coverage changes.", "face": "Ir(111)", "about": "Part of a network of reactions for the thermal atomic layer deposition of Ir on itself. The slab was cut from the crystal at rev-vdW-DF2's lattice (a = 3.859 Å), and is 11.1 Å thick, with its lowest 67% of atoms held. In rev-vdW-DF2's tests of this slab with Cl, CO and an adatom, a finer k-mesh than the energies' moved an energy of adsorption by up to 0.02 eV (1.0%), a wider cell (where the site was the same) by 0.05 eV (2.3%), and more held layers by 0.06 eV (2.9%), where the percentages are of those energies' mean size.", "method": "Plane-wave PAW DFT in our DFT code. rev-vdW-DF2 made the structures and vibrations, from starts that learned potentials proposed, and r²SCAN+rVV10, optB88-vdW and RPBE are single points on those structures. optB88-vdW is close kin to rev-vdW-DF2, so their agreement shows little. RPBE has no dispersion, so it binds large fragments too weakly, to the slab and to each other. A star marks what is adsorbed. Energies are electronic, with no zero-point energy unless they say so. PET-MAD ran with D3 dispersion. The slab is Ir96, with its lowest 64 atoms held, in a cell of 1.03 nm² by 27.5 Å, with a dipole correction. Its k-mesh is 2×2 shifted for structures and 3×3 shifted for energies, which are extrapolated from a Gaussian smearing of 0.2 eV. Each energy had a search for lower electronic states. rev-vdW-DF2's also tested for a magnet, and the other methods have spin only where it found one. Each layer is the lowest that was found with every copy whole and touching the slab, and with no atom of the slab over about 1.8 Å from its site. It has to repeat with the cell, so an order that doesn't fit is missed. Copies may not come within bonding distance, of about 1.25 single bonds, except by metal, Si or B atoms, or as bare P. Nothing here tests a layer against breaking up, or against a compound of the film.", "known_errors": ["Against 9 binding energies of H, O and small molecules on Ru, Rh and Ir, derived from measurements, the mean absolute error was 0.33 eV (29% of the mean size) in rev-vdW-DF2, 0.49 (43%) in r²SCAN+rVV10, 0.33 (29%) in optB88-vdW and 0.29 (25%) in RPBE. In rev-vdW-DF2, all of them were too strong. RPBE's error is mostly that of NH₃ and two alkanes, which it binds too weakly or not at all. In rev-vdW-DF2, 7 differences between them of over 0.2 eV (0.61 on average) were 25% off, and 100% had the right sign. So rev-vdW-DF2 missed our pass mark (0.2 eV and 25%, with differences under 50% off and 85% right in sign). Trends between faces are barely tested. No measured case had a halogen, a precursor or a large ligand, or was on Mo or a compound.", "Against the 7 densest layers seen in vacuum on Ru and Rh, the mean absolute error was 0.10 of a layer (17% of the mean size) in rev-vdW-DF2, 0.14 (23%) in r²SCAN+rVV10, 0.10 (17%) in optB88-vdW and 0.08 (14%) in RPBE. Ours end where one more molecule binds by under 30 kT, partly at assumed temperatures, and Cl's and Br's were 56% and 31% too dense in rev-vdW-DF2, though slow sticking may limit the measured ones. Against 2 measured falls of binding with coverage on Ru, the mean absolute error was 0.18 eV (41% of the mean size) in rev-vdW-DF2, 0.15 (34%) in r²SCAN+rVV10, 0.18 (40%) in optB88-vdW and 0.07 (16%) in RPBE. So rev-vdW-DF2 met our pass mark (20% in the layers, and 0.2 eV and 50% in the falls). No measured case was of a large ligand, or on Mo or a compound.", "For 42 random fragments and faces, a search twice as long from another seed differed by 0.010 eV a copy on average over 216 counts (4% of their mean change with coverage), and 0.24 at worst, where no atom of the slab had moved by over 0.8 Å. Where one had, it was 0.037 eV a copy on average over 69 counts (11% of their mean change with coverage), and 0.23 at worst.", "In 54 random cases with no spin in the narrower cells, VASP's r²SCAN+rVV10 gave the changes in a copy's mean energy with coverage within 0.011 eV of this program's on average (2.4% of their mean size), and 0.05 eV at worst."], "search": "At each count the learned potential PET-MAD began 80 to 96 relaxations, of ordered and random arrangements and of changes to the lowest. Another learned potential also ranked the lowest, with short anneals. DFT relaxed up to 4 of each count, and a lower one may exist.", "reaction": "2 CH4(g) → CH3C* + 2.5 H2(g)", "how_to_read": "A further copy's energy is the mean for those added since the row before. Structures have z from the clean slab's highest atom, and leave out H. Distances between copies leave out H. Only the last listed copy vibrates, with everything else still, and it needn't be a typical one.", "clean_face_in_rev-vdW-DF2": {"sides_Å": [[10.91, 0.0], [-5.46, 9.45]], "repeats_of_its_smallest_cell": 16, "work_function_eV": 5.75, "highest_atoms_Å": "Ir 0.00 0.00 -2.18; Ir -1.36 2.36 -2.18; Ir -2.72 4.72 -2.18; Ir -4.09 7.09 -2.18; Ir 2.73 0.00 -2.18; Ir 1.37 2.36 -2.18; Ir 0.00 4.72 -2.18; Ir -1.36 7.09 -2.18; Ir 5.46 0.00 -2.18; Ir 4.10 2.36 -2.18; Ir 2.73 4.72 -2.18; Ir 1.37 7.09 -2.18; Ir 8.19 0.00 -2.18; Ir 6.83 2.36 -2.18; Ir 5.46 4.72 -2.18; Ir 4.10 7.09 -2.18; Ir 0.01 1.57 0.00; Ir -1.35 3.93 0.00; Ir -2.72 6.29 0.00; Ir -4.08 8.66 0.00; Ir 2.74 1.57 0.00; Ir 1.38 3.93 0.00; Ir 0.01 6.29 0.00; Ir -1.35 8.66 0.00; Ir 5.47 1.57 0.00; Ir 4.11 3.93 0.00; Ir 2.74 6.29 0.00; Ir 1.38 8.66 0.00; Ir 8.20 1.57 0.00; Ir 6.83 3.93 0.00; Ir 5.47 6.29 0.00; Ir 4.11 8.66 0.00"}, "layers": [{"copies": 1, "per_nm²": 1.0, "each_further_copy_eV": {"rev-vdW-DF2": 0.64, "r²SCAN+rVV10": 0.71, "optB88-vdW": 0.71, "RPBE": 1.35, "range": "0.71 eV, 83% of their mean size (0.07 eV without RPBE)", "signs": "agree"}, "in_rev-vdW-DF2": {"copies_by_their_bonds": {"C to 3 Ir": 1}, "bonds_to_the_slab_Å": {"C–Ir": "2.02 to 2.03"}, "mean_bader_charge_e": -0.21, "work_function_eV": 5.28, "largest_move_of_a_slab_atom_Å": 0.1, "the_last_copy's_wavenumbers_cm-1": "153 158 160 413 425 433 960 962 1103 1329 1397 1398 2925 2991 2992", "structure_Å": "C 4.12 2.35 1.30; C 4.11 2.35 2.79"}}, {"copies": 3, "per_nm²": 2.9, "each_further_copy_eV": {"rev-vdW-DF2": 0.74, "r²SCAN+rVV10": 0.81, "optB88-vdW": 0.79, "RPBE": 1.46, "range": "0.72 eV, 76% of their mean size (0.07 eV without RPBE)", "signs": "agree"}, "mean_of_all_copies_eV": {"rev-vdW-DF2": 0.71, "r²SCAN+rVV10": 0.78, "optB88-vdW": 0.77, "RPBE": 1.42}, "in_rev-vdW-DF2": {"copies_by_their_bonds": {"C to 3 Ir": 3}, "bonds_to_the_slab_Å": {"C–Ir": "2.02 to 2.03"}, "to_the_nearest_other_copy_Å": "4.75", "mean_bader_charge_e": -0.23, "work_function_eV": 4.56, "largest_move_of_a_slab_atom_Å": 0.1, "the_last_copy's_wavenumbers_cm-1": "154 157 166 415 433 437 961 963 1111 1323 1399 1400 2915 2981 2987", "structure_Å": "C 8.23 4.72 1.31; C 8.22 4.71 2.81; C 4.10 2.33 1.31; C 4.11 2.34 2.80; C 4.10 7.09 1.31; C 4.11 7.08 2.81"}}, {"copies": 4, "per_nm²": 3.9, "each_further_copy_eV": {"rev-vdW-DF2": 0.89, "r²SCAN+rVV10": 0.98, "optB88-vdW": 0.93, "RPBE": 1.61, "range": "0.72 eV, 65% of their mean size (0.09 eV without RPBE)", "signs": "agree"}, "mean_of_all_copies_eV": {"rev-vdW-DF2": 0.75, "r²SCAN+rVV10": 0.83, "optB88-vdW": 0.81, "RPBE": 1.47}, "in_rev-vdW-DF2": {"copies_by_their_bonds": {"C to 3 Ir": 4}, "bonds_to_the_slab_Å": {"C–Ir": "2.02 to 2.03"}, "to_the_nearest_other_copy_Å": "4.72 to 4.73", "mean_bader_charge_e": -0.25, "work_function_eV": 4.3, "largest_move_of_a_slab_atom_Å": 0.1, "the_last_copy's_wavenumbers_cm-1": "155 159 169 416 425 438 962 963 1114 1323 1399 1400 2912 2978 2982", "structure_Å": "C -2.72 9.45 1.32; C -2.71 9.44 2.81; C 9.56 2.36 1.32; C 9.57 2.35 2.81; C 5.46 4.72 1.32; C 5.48 4.71 2.81; C 1.37 7.08 1.32; C 1.39 7.08 2.81"}}, {"copies": 5, "per_nm²": 4.8, "each_further_copy_eV": {"rev-vdW-DF2": 1.0, "r²SCAN+rVV10": 1.08, "optB88-vdW": 1.03, "RPBE": 1.83, "range": "0.83 eV, 67% of their mean size (0.08 eV without RPBE)", "signs": "agree"}, "mean_of_all_copies_eV": {"rev-vdW-DF2": 0.8, "r²SCAN+rVV10": 0.88, "optB88-vdW": 0.85, "RPBE": 1.54}, "in_rev-vdW-DF2": {"copies_by_their_bonds": {"C to 3 Ir": 5}, "bonds_to_the_slab_Å": {"C–Ir": "2.01 to 2.05"}, "to_the_nearest_other_copy_Å": "3.26 to 4.11", "mean_bader_charge_e": -0.25, "work_function_eV": 4.08, "largest_move_of_a_slab_atom_Å": 0.18, "the_last_copy's_wavenumbers_cm-1": "155 162 182 416 432 443 961 964 1115 1319 1398 1402 2911 2977 2979", "structure_Å": "C 1.45 2.40 1.37; C 1.58 2.46 2.86; C 4.10 7.00 1.37; C 4.12 6.85 2.86; C 9.52 0.81 1.46; C 9.45 0.85 2.95; C -2.74 4.74 1.32; C -2.74 4.75 2.82; C -0.01 9.45 1.32; C -0.03 9.45 2.82"}}, {"copies": 6, "per_nm²": 5.8, "each_further_copy_eV": {"rev-vdW-DF2": 1.05, "r²SCAN+rVV10": 1.15, "optB88-vdW": 1.07, "RPBE": 1.89, "range": "0.84 eV, 65% of their mean size (0.10 eV without RPBE)", "signs": "agree"}, "mean_of_all_copies_eV": {"rev-vdW-DF2": 0.84, "r²SCAN+rVV10": 0.92, "optB88-vdW": 0.89, "RPBE": 1.6}, "in_rev-vdW-DF2": {"copies_by_their_bonds": {"C to 3 Ir": 6}, "bonds_to_the_slab_Å": {"C–Ir": "2.02 to 2.05"}, "to_the_nearest_other_copy_Å": "3.27 to 3.28", "mean_bader_charge_e": -0.26, "work_function_eV": 3.91, "largest_move_of_a_slab_atom_Å": 0.18, "the_last_copy's_wavenumbers_cm-1": "166 184 217 413 445 449 960 969 1129 1319 1401 1404 2909 2971 2985", "structure_Å": "C 2.79 3.12 1.42; C 2.87 3.04 2.91; C -2.76 7.84 1.42; C -2.87 7.82 2.91; C 5.52 0.03 1.38; C 5.64 0.06 2.86; C -0.05 4.75 1.38; C -0.13 4.82 2.87; C 9.56 0.84 1.42; C 9.59 0.95 2.90; C 4.12 7.02 1.38; C 4.09 6.91 2.86"}}, {"copies": 7, "per_nm²": 6.8, "each_further_copy_eV": {"rev-vdW-DF2": 1.18, "r²SCAN+rVV10": 1.26, "optB88-vdW": 1.22, "RPBE": 2.13, "range": "0.95 eV, 66% of their mean size (0.08 eV without RPBE)", "signs": "agree"}, "mean_of_all_copies_eV": {"rev-vdW-DF2": 0.89, "r²SCAN+rVV10": 0.97, "optB88-vdW": 0.94, "RPBE": 1.68}, "in_rev-vdW-DF2": {"copies_by_their_bonds": {"C to 3 Ir": 7}, "bonds_to_the_slab_Å": {"C–Ir": "2.01 to 2.06"}, "to_the_nearest_other_copy_Å": "2.95 to 3.26", "mean_bader_charge_e": -0.26, "work_function_eV": 3.74, "largest_move_of_a_slab_atom_Å": 0.22, "the_last_copy's_wavenumbers_cm-1": "180 186 236 399 435 495 968 972 1115 1323 1403 1406 2922 2977 2997", "structure_Å": "C 2.73 3.07 1.46; C 2.72 2.93 2.94; C -2.76 7.85 1.43; C -2.89 7.86 2.91; C 5.53 0.02 1.39; C 5.64 0.05 2.87; C -0.04 4.76 1.38; C -0.13 4.86 2.87; C 9.57 0.86 1.42; C 9.62 0.99 2.90; C 4.01 7.09 1.42; C 3.78 7.08 2.90; C 5.59 4.60 1.42; C 5.84 4.43 2.88"}}, {"copies": 8, "per_nm²": 7.8, "each_further_copy_eV": {"rev-vdW-DF2": 1.25, "r²SCAN+rVV10": 1.31, "optB88-vdW": 1.31, "RPBE": 2.3, "range": "1.05 eV, 68% of their mean size (0.06 eV without RPBE)", "signs": "agree"}, "mean_of_all_copies_eV": {"rev-vdW-DF2": 0.94, "r²SCAN+rVV10": 1.01, "optB88-vdW": 0.98, "RPBE": 1.76}, "in_rev-vdW-DF2": {"copies_by_their_bonds": {"C to 3 Ir": 8}, "bonds_to_the_slab_Å": {"C–Ir": "2.01 to 2.04"}, "to_the_nearest_other_copy_Å": "3.19 to 3.20", "mean_bader_charge_e": -0.27, "work_function_eV": 3.57, "largest_move_of_a_slab_atom_Å": 0.17, "the_last_copy's_wavenumbers_cm-1": "207 209 290 415 439 449 964 970 1148 1320 1407 1409 2925 2985 2991", "structure_Å": "C 0.05 4.70 1.42; C 0.15 4.64 2.91; C -4.04 7.06 1.42; C -3.95 7.00 2.91; C 4.15 2.33 1.42; C 4.24 2.28 2.91; C 8.16 3.16 1.46; C 8.09 3.20 2.94; C -0.02 7.89 1.46; C -0.10 7.93 2.94; C 2.78 9.42 1.42; C 2.88 9.37 2.91; C 4.07 5.53 1.46; C 4.00 5.57 2.94; C 1.34 0.80 1.46; C 1.27 0.84 2.94"}}, {"copies": 10, "per_nm²": 9.7, "each_further_copy_eV": {"rev-vdW-DF2": 2.67, "r²SCAN+rVV10": 2.75, "optB88-vdW": 2.74, "RPBE": 4.02, "range": "1.35 eV, 44% of their mean size (0.08 eV without RPBE)", "signs": "agree"}, "mean_of_all_copies_eV": {"rev-vdW-DF2": 1.28, "r²SCAN+rVV10": 1.36, "optB88-vdW": 1.33, "RPBE": 2.21}, "in_rev-vdW-DF2": {"copies_by_their_bonds": {"C to 3 Ir": 10}, "bonds_to_the_slab_Å": {"C–Ir": "1.99 to 2.09"}, "to_the_nearest_other_copy_Å": "2.82 to 2.98", "mean_bader_charge_e": -0.28, "work_function_eV": 3.25, "largest_move_of_a_slab_atom_Å": 0.38, "the_last_copy's_wavenumbers_cm-1": "308 340 424 464 468 508 965 966 1153 1323 1424 1434 2973 3029 3067", "structure_Å": "C 5.44 3.16 1.43; C 5.39 3.19 2.92; C 2.56 7.75 1.50; C 2.37 7.62 2.96; C 5.57 7.68 1.49; C 5.72 7.43 2.96; C 1.59 0.78 1.49; C 1.88 0.78 2.96; C -1.35 7.08 1.40; C -1.45 7.14 2.89; C 8.14 4.65 1.41; C 8.05 4.51 2.89; C 5.50 0.08 1.41; C 5.58 0.23 2.89; C 9.43 0.86 1.55; C 9.31 0.93 3.04; C 0.03 3.36 1.50; C 0.04 3.59 2.97; C 2.76 4.71 1.42; C 2.81 4.68 2.90"}}, {"copies": 11, "per_nm²": 10.7, "each_further_copy_eV": {"rev-vdW-DF2": 4.2, "r²SCAN+rVV10": 4.24, "optB88-vdW": 4.36, "RPBE": 5.71, "range": "1.51 eV, 33% of their mean size (0.16 eV without RPBE)", "signs": "agree"}, "mean_of_all_copies_eV": {"rev-vdW-DF2": 1.55, "r²SCAN+rVV10": 1.62, "optB88-vdW": 1.61, "RPBE": 2.53}, "in_rev-vdW-DF2": {"copies_by_their_bonds": {"C to 3 Ir": 11}, "bonds_to_the_slab_Å": {"C–Ir": "2.00 to 2.09"}, "to_the_nearest_other_copy_Å": "2.74 to 2.90", "mean_bader_charge_e": -0.28, "work_function_eV": 3.07, "largest_move_of_a_slab_atom_Å": 0.32, "the_last_copy's_wavenumbers_cm-1": "364 395 423 468 510 552 948 969 1141 1329 1440 1462 3030 3091 3178", "structure_Å": "C -1.33 5.66 1.45; C -1.21 5.80 2.92; C -4.01 7.04 1.41; C -3.87 6.89 2.88; C 4.17 0.60 1.49; C 4.31 0.36 2.96; C 1.36 0.64 1.52; C 1.34 0.41 2.99; C 4.17 7.10 1.41; C 4.23 7.01 2.89; C 2.71 4.60 1.44; C 2.59 4.47 2.91; C 1.26 7.18 1.43; C 1.13 7.40 2.89; C 8.13 3.13 1.48; C 8.01 3.27 2.95; C 5.38 3.18 1.47; C 5.21 3.18 2.95; C 8.25 0.11 1.42; C 8.38 0.34 2.88; C 0.08 3.10 1.48; C 0.10 2.94 2.96"}}, {"copies": 12, "per_nm²": 11.6, "each_further_copy_eV": {"rev-vdW-DF2": 4.94, "r²SCAN+rVV10": 5.05, "optB88-vdW": 5.11, "RPBE": 6.47, "range": "1.53 eV, 28% of their mean size (0.17 eV without RPBE)", "signs": "agree"}, "mean_of_all_copies_eV": {"rev-vdW-DF2": 1.83, "r²SCAN+rVV10": 1.91, "optB88-vdW": 1.9, "RPBE": 2.85}, "in_rev-vdW-DF2": {"copies_by_their_bonds": {"C to 3 Ir": 12}, "bonds_to_the_slab_Å": {"C–Ir": "1.99 to 2.10"}, "to_the_nearest_other_copy_Å": "2.65 to 2.82", "mean_bader_charge_e": -0.29, "work_function_eV": 2.93, "largest_move_of_a_slab_atom_Å": 0.36, "the_last_copy's_wavenumbers_cm-1": "357 414 424 509 527 640 966 972 1155 1324 1433 1467 2948 3132 3167", "structure_Å": "C 1.17 0.68 1.47; C 0.74 0.50 2.89; C -2.82 7.77 1.45; C -2.94 7.78 2.93; C -2.56 4.81 1.37; C -2.39 5.01 2.82; C 2.81 3.19 1.58; C 2.68 3.10 3.07; C 0.09 7.86 1.54; C -0.05 7.75 3.04; C 6.88 2.34 1.44; C 7.14 2.46 2.91; C 4.24 0.84 1.52; C 4.49 0.99 2.97; C -0.12 3.12 1.44; C -0.28 3.14 2.91; C 4.20 7.14 1.42; C 4.52 7.29 2.88; C 2.76 9.44 1.40; C 2.64 9.34 2.87; C 5.42 4.74 1.39; C 5.27 4.65 2.86; C 1.50 5.61 1.49; C 1.79 5.76 2.94"}}], "denser_layers": "The search stopped once further copies bound over 3.5 eV more weakly than a lone one on PET-MAD. Beyond 10 in the cell further copies bind over 3.5 eV more weakly than a lone one in rev-vdW-DF2, so those rows are forced packings. A real layer may saturate well before that.", "whether_the_methods_agree_on_further_copies": {"margin_eV": 0.05, "on_each_member's_sign": {"agree": 10, "disagree": 0}, "on_each_pair's_order": {"agree": 44, "disagree": 0, "too_close_to_tell": 1}}, "run_times": ["a search for a fragment's layers with the learned potential PET-MAD (156 atoms): 2,555 s on 16 vCPUs (AMD EPYC).", "anneals by molecular dynamics, and relaxations with a learned potential, and not DFT, 10 runs (101 to 156 atoms): 56 to 127 s each on one shared H100.", "relaxations with a learned potential, and not DFT, 10 runs (101 to 156 atoms): 1 to 2 s each on one shared H100.", "rev-vdW-DF2 relaxation of a slab in our DFT code, 39 runs (96 to 156 atoms): 55 to 159 s each on 16 vCPUs (AMD EPYC).", "rev-vdW-DF2 single point on a slab in our DFT code, with a search for lower electronic states, 12 runs (96 to 156 atoms): 30 to 663 s each on 16 vCPUs (AMD EPYC).", "r²SCAN+rVV10 single point on a slab in our DFT code, with a search for lower electronic states, 11 runs (96 to 156 atoms): 206 to 313 s each on 16 vCPUs (AMD EPYC).", "optB88-vdW single point on a slab in our DFT code, with a search for lower electronic states, 11 runs (96 to 156 atoms): 52 to 101 s each on 16 vCPUs (AMD EPYC).", "RPBE single point on a slab in our DFT code, with a search for lower electronic states, 11 runs (96 to 156 atoms): 39 to 76 s each on 16 vCPUs (AMD EPYC).", "rev-vdW-DF2 force constants of an adsorbate by finite differences in our DFT code, 10 runs (101 to 156 atoms): 570 to 743 s each on 16 vCPUs (AMD EPYC)."]}